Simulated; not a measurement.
{"formula": "Sr6Fe(CN2)2N3", "space_group": "P2_12_12", "property": "surface energy and band edges", "of": {"face": "(1 0 0)", "termination": "half a plane of N, with Sr at 0.72 Å, C at 1.01 Å, half a plane of N at 1.59 Å, N at 1.93 Å, Sr at 2.27 Å, Sr at 2.55 Å, FeN at 3.25 Å, Sr at 3.96 Å, Sr at 4.24 Å, N at 4.58 Å, 2 N at 4.93 Å, C at 5.50 Å, Sr at 5.67 Å, Sr at 5.79 Å, C at 5.96 Å, 2 N at 6.53 Å, N at 6.89 Å, Sr at 7.23 Å, Sr at 7.51 Å, FeN at 8.21 Å, Sr at 8.92 Å, Sr at 9.19 Å, N at 9.53 Å, 2 N at 9.89 Å, C at 10.45 Å, Sr at 10.63 Å, Sr at 10.75 Å, C at 10.92 Å, 2 N at 11.48 Å, N at 11.84 Å, Sr at 12.18 Å, Sr at 12.46 Å, FeN at 13.16 Å, Sr at 13.87 Å, Sr at 14.15 Å, N at 14.49 Å, 2 N at 14.84 Å, C at 15.41 Å, Sr at 15.58 Å, Sr at 15.70 Å, C at 15.87 Å, 2 N at 16.44 Å and N at 16.80 Å beneath it as cut"}, "method": {"name": "r²SCAN on a slab", "program": "dft"}, "notes": ["The cut isn't flat, but goes round some atoms.", "The cut breaks 21.2 Sr–N (2.56 to 2.99 Å) and 3.5 Sr–C (2.73 Å) bonds per nm², for the two new faces together.", "The slab is bare and stoichiometric. A learned potential (PET-OMat) chose its cut and starting positions, from which r²SCAN relaxed it.", "The remaining notes are on the crystal's structure and ground state.", "r²SCAN can choose the wrong magnetic order, or give one to a crystal that really has none."], "caution": "Some of these results are doubtful; see the notes after them.", "structure": {"cell": {"a": 9.91, "b": 14.722, "c": 3.851}, "sites": [["Sr", "4c", 0.0712, 0.3903, 0.4457], ["Sr", "4c", 0.099, 0.8333, 0.9858], ["Sr", "4c", 0.244, 0.5572, 0.9459], ["Fe", "2a", 0, 0, 0.5181], ["C", "4c", 0.2266, 0.2195, 0.6794], ["N", "2b", 0, 0.5, 0.9384], ["N", "4c", 0.1333, 0.2484, 0.8591], ["N", "4c", 0.1681, 0.9448, 0.5221], ["N", "4c", 0.1712, 0.6922, 0.4713]], "relaxed_in": "r²SCAN", "starting_structure": "a measured one from the Crystallography Open Database", "slab": {"atoms": 64, "thickness_A": 19.8, "surface_cell": {"a": 3.85, "b": 14.72, "gamma": 90.0}}}, "values": {"surface_energy_J_per_m2": null, "ionisation_energy_eV": null, "electron_affinity_eV": null}, "ground_state": {"method": "r²SCAN", "program": "dft", "energy_above_hull_meV_per_atom": 0, "magnetic_order": "antiferromagnetic", "kind_of_order_is_decided_in_this_method": false}, "notes_on_the_results": {"notes": ["More than 3.5 Å below the face, neighbouring atoms move 0.5 Å against each other as the slab relaxes, so it may no longer be a piece of this crystal. So its figures are unreliable, and none is given as a value.", "The remaining notes are on the crystal's structure and ground state.", "Without a U, the gap in r²SCAN of a compound with moments on an open d shell can be several times too narrow."], "on_the_method": {"known_error": "None applies, since it gives no value."}}, "run_times": {"this_property": ["The learned potential PET-OMat, first guess at the structure, which DFT may not use (64 atoms): 21 s on 4 vCPUs (AMD EPYC).", "The learned potential PET-OMat, screening and relaxations of candidate slabs, 5 runs: from 9 s (at most 96 atoms) to 24 min (at most 200 atoms, 8 faces) on 16 vCPUs, summing to 39 min.", "r²SCAN single point, 12 runs (spin-polarised): from 74 s (64 atoms, 5 k-points, cell with vacuum) to 34 min (192 atoms, 6 k-points, cell with vacuum) on 16 vCPUs (AMD EPYC), summing to 1.9 h.", "r²SCAN single point, 6 runs (30 k-points, spin-polarised, cell with vacuum): from 27 min (128 atoms) to 1.9 h (192 atoms) on 32 vCPUs, summing to 7.1 h.", "r²SCAN relaxation in a fixed cell, 5 runs (spin-polarised, cell with vacuum): from 3.0 min (64 atoms, 5 k-points, 8 steps) to 17 min (128 atoms, 5 k-points, 9 steps) on 16 vCPUs (AMD EPYC), summing to 61 min.", "r²SCAN relaxation in a fixed cell, 4 runs (20 k-points, spin-polarised, cell with vacuum): from 19 min (128 atoms, 5 steps) to 91 min (192 atoms, 7 steps) on 32 vCPUs, summing to 3.6 h.", "HSE06 single point with band energies (64 atoms, 6 k-points, bands at 2 k-points, spin-polarised): 2.6 min on 32 vCPUs (AMD EPYC).", "r²SCAN single point with band energies, 2 runs (spin-polarised): 49 s (64 atoms, 10 k-points, bands at 1 k-point) and 22 min (128 atoms, 16 k-points, bands at 16 k-points, cell with vacuum) on 16 vCPUs (AMD EPYC).", "HSE06 single point, 2 runs (128 atoms, 6 k-points, spin-polarised, cell with vacuum): 71 to 90 min each on 32 vCPUs (Intel Xeon).", "HSE06 single point (64 atoms, 5 k-points, spin-polarised, cell with vacuum): 12 min on 16 vCPUs (AMD EPYC).", "Together these used 495 vCPU-hours.", "These runs were for 4 cuts of its faces together."]}}